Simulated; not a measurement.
{"formula": "CH10AlFN2O6P2", "space_group": "Cmcm", "property": "point defect", "of": {"defect": "Si on Al's site"}, "method": {"name": "HSE06 supercell at one k-point, with the atoms held where r²SCAN+rVV10 left them after a search in PBEsol, and corrected for its size", "program": "VASP 6.6.1, with our DFT code for the band gap and the permittivities, and pydefect 0.10.1 for the correction"}, "notes": ["Charges from +1 to −1 were calculated, in a supercell of 92 atoms whose images lie 9.1 Å apart. There, at one mean-value k-point, away from Γ, VASP relaxed eleven defect structures with PBEsol, and then, with r²SCAN+rVV10, the best at each charge that the defect held. A relaxation stops, often at its first step in the second functional, once it is predicted to gain under 4 meV more in the first or 8 meV in the second, and that gain is counted. One that runs out of steps may have up to 50 meV left. The size correction (after Kumagai and Oba) uses a static permittivity of 4.6 to 5.6 by axis.", "Only the nearest neighbours are listed, so longer bonds may be left out.", "The remaining notes are on the crystal's structure and ground state.", "The gap in r²SCAN+rVV10 is typically 20 to 30% too narrow, by our tests."], "caution": "Some of these results are doubtful; see the notes after them.", "values": {"host_band_gap_eV": 7.34, "stable_charges": null, "transition_levels": [{"charges": "+1/-1", "above_valence_band_eV": null, "below_conduction_band_eV": null}]}, "structure": {"cell": {"a": 16.613, "b": 7.374, "c": 7}, "sites": [["N", "8g", 0.1782, 0.238, 0.25], ["H", "8f", 0, 0.5167, 0.6261], ["H", "8g", 0.1764, 0.3792, 0.25], ["H", "8g", 0.2373, 0.1919, 0.25], ["H", "16h", 0.1477, 0.1944, 0.1301], ["Al", "4a", 0, 0, 0], ["C", "4c", 0, 0.5726, 0.25], ["P", "8g", 0.0885, 0.7166, 0.25], ["O", "8g", 0.1652, 0.6086, 0.25], ["O", "16h", 0.0807, 0.1639, 0.5701], ["F", "4c", 0, 0.0935, 0.25]], "relaxed_in": "r²SCAN+rVV10", "starting_structure": "a measured one from the Crystallography Open Database"}, "ground_state": {"method": "r²SCAN+rVV10", "program": "our DFT code", "energy_above_hull_meV_per_atom": 0, "magnetic_order": "none"}, "notes_on_the_results": {"notes": ["VASP then ran HSE06 on four of the defect's structures and on the perfect cell, with the atoms held. Those are the states that were stable in r²SCAN or might become so, and the hybrid hasn't tested any other charge. The valence-band top is the perfect cell's highest level, moved by r²SCAN's step from its k-point to the true top, and the gap of 7.3 eV is HSE06's by our DFT code.", "As the Fermi level rises through the gap, the defect's charge seems to go from +1 to −1. (+1/−1) isn't settled: at a charge of 0, the study in r²SCAN, with self-interaction taken out, traps its electron, and the hybrid binds it less than that study does, and by under 0.6 eV if at all, on a structure from that study. Whatever that state's energy, the charges +1 and −1 cross 6.19 eV above the valence-band top and 1.15 eV below the conduction-band bottom, so the donor level is at least that deep. The charge of −1 may not be stable at all, since the state at a charge of 0 may lie lower.", "Counting from the valence-band top, the study from r²SCAN+rVV10's energies, in the same gap, has (+1/−1) at 6.11 eV.", "At a charge of +1, it has 4 O at 1.76 Å and 2 F at 1.76 Å, where Al had 4 O at 1.87 Å and 2 F at 1.88 Å. At a charge of −1, it has 2 O at 1.78 Å and 1 F at 2.07 Å, where Al had 4 O at 1.87 Å and 2 F at 1.88 Å (of which 2 O are now 2.76 to 2.80 Å away and 1 F is now 2.19 Å away), and 4 O atoms have moved 0.8 to 1.0 Å off their sites.", "At a charge of +1, HSE06 leaves a force of 1.2 eV/Å, net of any in the perfect cell, on an atom, so that state might gain up to some tenths of an eV by relaxing.", "These further numbers aren't settled. A state at a charge of 0 isn't counted, since a carrier is bound less than in r²SCAN with its self-interaction taken out. If it is counted, then by HSE06's own states, at +1, 0 and −1, the metastable (+1/0) lies 0.22 eV below the conduction-band bottom.", "HSE06 often makes so wide a gap too narrow, by a few tenths of an eV or, in the widest, by over 2 eV, so levels may lie further from one edge or both than is given, and one just inside the true gap may be missed."], "on_the_method": {"known_error": "Twenty donors' levels were 0.13 eV from measured ones on average, but the eight deeper than 0.1 eV were 0.3 off and the worst 1.2."}}, "run_times": {"this_property": ["Our DFT code, r²SCAN single point (46 atoms, 24 k-points): 11 s on 4 vCPUs (AMD EPYC).", "Our DFT code, r²SCAN single point (46 atoms, 90 k-points): 11 s on 16 vCPUs (AMD EPYC).", "Our DFT code, r²SCAN single point with band energies, 2 runs (46 atoms, 24 k-points): 8 s (bands at 18 k-points) and 11 s (bands at 33 k-points) on 16 vCPUs (AMD EPYC).", "Our DFT code, HSE06 single point with band energies (46 atoms, 3×3×3 k-mesh, bands at 2 k-points): 2.1 min on 16 vCPUs (AMD EPYC).", "Our DFT code, r²SCAN single point with band energies (46 atoms, 48 k-points, bands at 4 k-points): 8 s on 16 vCPUs (AMD EPYC).", "Our DFT code, r²SCAN DFPT Γ-point phonons, permittivity and Born charges with their ground state (46 atoms, 24 k-points, further k-points of its own for the field's response): 65 s on 16 vCPUs (AMD EPYC).", "pydefect, finite-size charge corrections, 20 runs: 1 to 3 s each on 4 vCPUs, summing to 46 s.", "Its runs, timed or not, include those on the perfect crystal, and the semilocal search for the defect's structures."]}}